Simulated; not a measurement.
{"formula": "MgRh", "space_group": "Pm-3m", "property": "Raman spectrum", "method": {"name": "harmonic modes at Γ, from force constants by perturbation theory in r²SCAN", "program": "The DFT code, with our own scripts for the modes and their symmetries", "known_error": "In our tests on 8 metals, half of 23 measured Raman lines were met within 2.1%, but three were 13 to 15% off."}, "notes": ["The k-points can move a metal's low modes far: in our tests a denser mesh raised one by half in one metal, and made a large imaginary one real in another."], "structure": {"cell": {"a": 3.09}, "sites": [["Mg", "1a", 0, 0, 0], ["Rh", "1b", 0.5, 0.5, 0.5]], "relaxed_in": "r²SCAN", "starting_structure": "a measured one from the Crystallography Open Database"}, "values": {"lines_allowed_by_symmetry": 0, "strongest_line_cm-1": null, "strongest_line_percent_of_area": null, "strongest_line_efficiency_1e-9_per_cm_per_sr": 0, "total_efficiency_1e-9_per_cm_per_sr": 0, "lines": [], "optical_modes_by_where_symmetry_allows_them": {"infrared": "T1u"}}, "ground_state": {"method": "r²SCAN", "program": "dft", "energy_above_hull_meV_per_atom": 0, "magnetic_order": "none"}, "notes_on_the_results": {"notes": ["There is no first-order Raman line. Weaker scattering by pairs of phonons isn't calculated.", "A separate calculation of its harmonic spectrum, by frozen waves, found no imaginary mode at its own wavevectors."]}, "run_times": {"this_property": ["r²SCAN DFPT Γ-point phonons with their ground state (2 atoms, 6,912 k-points): 26 s on 16 vCPUs (AMD EPYC)."]}}